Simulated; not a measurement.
{"series": "A molecule breaks one of a surface atom's bonds (the etchant: HF; the proton's relay: H₂O; the atom's end groups: (CF₃); the atom's bonds to the solid: 3; the kind of bond: one to the solid)", "what_changes": "the surface and its site", "about": "These values are gathered from the members' own records, and the series may have further members that aren't given here. A pair of members is compared in the methods that have both. The methods disagree on it if two put it in opposite orders, each by more than any stated margin, and it's otherwise too close to tell if one is within that margin. Signs are counted likewise. A percentage is null where the mean size is within the margin. Agreement between methods doesn't show that they're right.", "quantities": [{"quantity": "the barrier from the lowest earlier minimum on the surface to the saddle, in eV", "methods_and_checks": ["Plane-wave PAW DFT on slabs in VASP 6.6.1, with no zero-point terms. A learned potential proposed the structures, r²SCAN+rVV10 converged them, and any other method is a single point on those. Where 17 saddles from the same search were set against experiments, mostly for small molecules on silicon and metals, r²SCAN+rVV10's energy from the gas was off by 0.38 eV on average (70% of their mean size), and too low in 16. Against seven measured activation energies of eliminations from silanes, halodisilanes and germanes in the gas, r²SCAN+rVV10 with zero-point terms was off by 0.18 eV on average (8%), and missed our mark on the changes between like reactions (0.28 eV off, or about 100% of their mean size). On those molecules ωB97M-V (7%) and CCSD(T) (5%) met our marks. The highest step of one atom's removal didn't predict the measured activation energies of eight whole etches of Si and SiO₂, and missed our mark. Three of those, all by halogens or their atoms, had a stage for which no path to a stable product was found, and the other five were off by 0.8 eV on average (about 80%). These checks, and any counts of repeated searches, are from calculations in our DFT code, another code. The quickest 26 of 28 steps that were searched afresh in both codes had the same sort of outcome, though in one a search found only a part of the path. Their r²SCAN+rVV10 barriers and other energies differed by a mean 0.018 eV (under 2%), and by at most 0.05 eV but for two reaction energies (0.13 and 0.28 eV), whose searches probably found different products. The other 2 weren't compared. RPBE has no dispersion term, so can put a state that dispersion binds, as it does a large adsorbed molecule, far too high. The methods' agreement is therefore also counted without it. A value “on a cluster” is a hybrid's on the slab, corrected to the named method on a cluster that is cut from it, and so isn't independent of that hybrid's."], "members": [{"member": "α-cristobalite SiO₂(101) with 4.9 single silanols per nm²; site 1; (*O)₃Si(CF₃); bond to *O (a back bond)", "note": "Its own record lists a doubt. Its saddle is very loose, or another motion's.", "r²SCAN+rVV10": 1.52, "CCSD(T) on a cluster": 1.57, "HSE06-D3(BJ)": 1.68, "rev-vdW-DF2": 1.69, "RPBE": 1.98, "ωB97M-V on a cluster": 1.57}, {"member": "β-Si₃N₄(0001) with 6.0 NH₂ and 6.0 NH per nm²; site 1; (*N)₂(*NH)Si(CF₃); bond to *NH (a back bond)", "note": "Its own record lists a doubt. In its adsorbed complex a proton is shared or has passed to a base. Its path passes a lower adduct in which the bond stays as a dative one (intermediate 4, 0.96 eV below the product in r²SCAN+rVV10 with the relay still bound, and perhaps far less without it), and like steps that are written as additions stop at that adduct.", "r²SCAN+rVV10": 2.27, "HSE06-D3(BJ)": 2.36, "rev-vdW-DF2": 2.3, "RPBE": 2.45, "ωB97M-V on a cluster": 2.38}], "agreement": {"margin": 0.03, "all methods but CCSD(T) on a cluster and RPBE and ωB97M-V on a cluster": {"on_each_member's_sign": {"agree": 2, "disagree": 0}, "on_each_pair's_order": {"agree": 1, "disagree": 0}}, "all methods": {"on_each_member's_sign": {"agree": 2, "disagree": 0}, "on_each_pair's_order": {"agree": 1, "disagree": 0}}, "HSE06-D3(BJ) against r²SCAN+rVV10": {"on_each_member's_sign": {"agree": 2, "disagree": 0}, "on_each_pair's_order": {"agree": 1, "disagree": 0}, "mean_difference": 0.125, "mean_absolute_difference_as_percent_of_the_mean_size": 6.6, "mean_absolute_difference_in_changes_between_members_as_percent_of_their_mean_size": 9.3}, "rev-vdW-DF2 against r²SCAN+rVV10": {"on_each_member's_sign": {"agree": 2, "disagree": 0}, "on_each_pair's_order": {"agree": 1, "disagree": 0}, "mean_difference": 0.1, "mean_absolute_difference_as_percent_of_the_mean_size": 5.3, "mean_absolute_difference_in_changes_between_members_as_percent_of_their_mean_size": 18.7}, "RPBE against r²SCAN+rVV10": {"on_each_member's_sign": {"agree": 2, "disagree": 0}, "on_each_pair's_order": {"agree": 1, "disagree": 0}, "mean_difference": 0.32, "mean_absolute_difference_as_percent_of_the_mean_size": 16.9, "mean_absolute_difference_in_changes_between_members_as_percent_of_their_mean_size": 37.3}, "ωB97M-V on a cluster against r²SCAN+rVV10": {"on_each_member's_sign": {"agree": 2, "disagree": 0}, "on_each_pair's_order": {"agree": 1, "disagree": 0}, "mean_difference": 0.08, "mean_absolute_difference_as_percent_of_the_mean_size": 4.2, "mean_absolute_difference_in_changes_between_members_as_percent_of_their_mean_size": 8.0}}}, {"quantity": "the largest rise on the whole way from the reactants to the products, any desorption included, in eV", "methods_and_checks": ["Plane-wave PAW DFT on slabs in VASP 6.6.1, with no zero-point terms. A learned potential proposed the structures, r²SCAN+rVV10 converged them, and any other method is a single point on those. Where 17 saddles from the same search were set against experiments, mostly for small molecules on silicon and metals, r²SCAN+rVV10's energy from the gas was off by 0.38 eV on average (70% of their mean size), and too low in 16. Against seven measured activation energies of eliminations from silanes, halodisilanes and germanes in the gas, r²SCAN+rVV10 with zero-point terms was off by 0.18 eV on average (8%), and missed our mark on the changes between like reactions (0.28 eV off, or about 100% of their mean size). On those molecules ωB97M-V (7%) and CCSD(T) (5%) met our marks. The highest step of one atom's removal didn't predict the measured activation energies of eight whole etches of Si and SiO₂, and missed our mark. Three of those, all by halogens or their atoms, had a stage for which no path to a stable product was found, and the other five were off by 0.8 eV on average (about 80%). These checks, and any counts of repeated searches, are from calculations in our DFT code, another code. The quickest 26 of 28 steps that were searched afresh in both codes had the same sort of outcome, though in one a search found only a part of the path. Their r²SCAN+rVV10 barriers and other energies differed by a mean 0.018 eV (under 2%), and by at most 0.05 eV but for two reaction energies (0.13 and 0.28 eV), whose searches probably found different products. The other 2 weren't compared. RPBE has no dispersion term, so can put a state that dispersion binds, as it does a large adsorbed molecule, far too high. The methods' agreement is therefore also counted without it. A value “on a cluster” is a hybrid's on the slab, corrected to the named method on a cluster that is cut from it, and so isn't independent of that hybrid's."], "members": [{"member": "α-cristobalite SiO₂(101) with 4.9 single silanols per nm²; site 1; (*O)₃Si(CF₃); bond to *O (a back bond)", "note": "Its own record lists a doubt. It includes the relay's own desorption. In r²SCAN+rVV10 its surface after the step lies 1.27 eV above the lowest product found, so a better way to the gas may need up to that much less.", "r²SCAN+rVV10": 2.19, "CCSD(T) on a cluster": 2.18, "HSE06-D3(BJ)": 2.28, "rev-vdW-DF2": 2.3, "RPBE": 2.3, "ωB97M-V on a cluster": 2.21}, {"member": "β-Si₃N₄(0001) with 6.0 NH₂ and 6.0 NH per nm²; site 1; (*N)₂(*NH)Si(CF₃); bond to *NH (a back bond)", "note": "Its own record lists a doubt. In its adsorbed complex a proton is shared or has passed to a base. Its path passes a lower adduct in which the bond stays as a dative one (intermediate 4, 0.96 eV below the product in r²SCAN+rVV10 with the relay still bound, and perhaps far less without it), and like steps that are written as additions stop at that adduct. It includes the relay's own desorption.", "r²SCAN+rVV10": 2.68, "HSE06-D3(BJ)": 2.68, "rev-vdW-DF2": 2.63, "RPBE": 2.45, "ωB97M-V on a cluster": 2.56}], "agreement": {"margin": 0.03, "all methods but CCSD(T) on a cluster and RPBE and ωB97M-V on a cluster": {"on_each_member's_sign": {"agree": 2, "disagree": 0}, "on_each_pair's_order": {"agree": 1, "disagree": 0}}, "all methods": {"on_each_member's_sign": {"agree": 2, "disagree": 0}, "on_each_pair's_order": {"agree": 1, "disagree": 0}}, "HSE06-D3(BJ) against r²SCAN+rVV10": {"on_each_member's_sign": {"agree": 2, "disagree": 0}, "on_each_pair's_order": {"agree": 1, "disagree": 0}, "mean_difference": 0.045, "mean_absolute_difference_as_percent_of_the_mean_size": 1.8, "mean_absolute_difference_in_changes_between_members_as_percent_of_their_mean_size": 18.4}, "rev-vdW-DF2 against r²SCAN+rVV10": {"on_each_member's_sign": {"agree": 2, "disagree": 0}, "on_each_pair's_order": {"agree": 1, "disagree": 0}, "mean_difference": 0.03, "mean_absolute_difference_as_percent_of_the_mean_size": 3.3, "mean_absolute_difference_in_changes_between_members_as_percent_of_their_mean_size": 32.7}, "RPBE against r²SCAN+rVV10": {"on_each_member's_sign": {"agree": 2, "disagree": 0}, "on_each_pair's_order": {"agree": 1, "disagree": 0}, "mean_difference": -0.06, "mean_absolute_difference_as_percent_of_the_mean_size": 7.0, "mean_absolute_difference_in_changes_between_members_as_percent_of_their_mean_size": 69.4}, "ωB97M-V on a cluster against r²SCAN+rVV10": {"on_each_member's_sign": {"agree": 2, "disagree": 0}, "on_each_pair's_order": {"agree": 1, "disagree": 0}, "mean_difference": -0.05, "mean_absolute_difference_as_percent_of_the_mean_size": 2.9, "mean_absolute_difference_in_changes_between_members_as_percent_of_their_mean_size": 28.6}}}, {"quantity": "the saddle's energy from the gas, in eV", "methods_and_checks": ["Plane-wave PAW DFT on slabs in VASP 6.6.1, with no zero-point terms. A learned potential proposed the structures, r²SCAN+rVV10 converged them, and any other method is a single point on those. Where 17 saddles from the same search were set against experiments, mostly for small molecules on silicon and metals, r²SCAN+rVV10's energy from the gas was off by 0.38 eV on average (70% of their mean size), and too low in 16. Against seven measured activation energies of eliminations from silanes, halodisilanes and germanes in the gas, r²SCAN+rVV10 with zero-point terms was off by 0.18 eV on average (8%), and missed our mark on the changes between like reactions (0.28 eV off, or about 100% of their mean size). On those molecules ωB97M-V (7%) and CCSD(T) (5%) met our marks. The highest step of one atom's removal didn't predict the measured activation energies of eight whole etches of Si and SiO₂, and missed our mark. Three of those, all by halogens or their atoms, had a stage for which no path to a stable product was found, and the other five were off by 0.8 eV on average (about 80%). These checks, and any counts of repeated searches, are from calculations in our DFT code, another code. The quickest 26 of 28 steps that were searched afresh in both codes had the same sort of outcome, though in one a search found only a part of the path. Their r²SCAN+rVV10 barriers and other energies differed by a mean 0.018 eV (under 2%), and by at most 0.05 eV but for two reaction energies (0.13 and 0.28 eV), whose searches probably found different products. The other 2 weren't compared. RPBE has no dispersion term, so can put a state that dispersion binds, as it does a large adsorbed molecule, far too high. The methods' agreement is therefore also counted without it. A value “on a cluster” is a hybrid's on the slab, corrected to the named method on a cluster that is cut from it, and so isn't independent of that hybrid's."], "members": [{"member": "α-cristobalite SiO₂(101) with 4.9 single silanols per nm²; site 1; (*O)₃Si(CF₃); bond to *O (a back bond)", "note": "Its own record lists a doubt. Its saddle is very loose, or another motion's.", "r²SCAN+rVV10": 0.12, "CCSD(T) on a cluster": 0.39, "HSE06-D3(BJ)": 0.36, "rev-vdW-DF2": 0.37, "RPBE": 1.18, "ωB97M-V on a cluster": 0.32}, {"member": "β-Si₃N₄(0001) with 6.0 NH₂ and 6.0 NH per nm²; site 1; (*N)₂(*NH)Si(CF₃); bond to *NH (a back bond)", "note": "Its own record lists a doubt. In its adsorbed complex a proton is shared or has passed to a base. Its path passes a lower adduct in which the bond stays as a dative one (intermediate 4, 0.96 eV below the product in r²SCAN+rVV10 with the relay still bound, and perhaps far less without it), and like steps that are written as additions stop at that adduct.", "r²SCAN+rVV10": 0.79, "HSE06-D3(BJ)": 1.02, "rev-vdW-DF2": 0.91, "RPBE": 1.72, "ωB97M-V on a cluster": 1.13}], "agreement": {"margin": 0.03, "all methods but CCSD(T) on a cluster and RPBE and ωB97M-V on a cluster": {"on_each_member's_sign": {"agree": 2, "disagree": 0}, "on_each_pair's_order": {"agree": 1, "disagree": 0}}, "all methods": {"on_each_member's_sign": {"agree": 2, "disagree": 0}, "on_each_pair's_order": {"agree": 1, "disagree": 0}}, "HSE06-D3(BJ) against r²SCAN+rVV10": {"on_each_member's_sign": {"agree": 2, "disagree": 0}, "on_each_pair's_order": {"agree": 1, "disagree": 0}, "mean_difference": 0.235, "mean_absolute_difference_as_percent_of_the_mean_size": 51.6, "mean_absolute_difference_in_changes_between_members_as_percent_of_their_mean_size": 1.5}, "rev-vdW-DF2 against r²SCAN+rVV10": {"on_each_member's_sign": {"agree": 2, "disagree": 0}, "on_each_pair's_order": {"agree": 1, "disagree": 0}, "mean_difference": 0.185, "mean_absolute_difference_as_percent_of_the_mean_size": 40.7, "mean_absolute_difference_in_changes_between_members_as_percent_of_their_mean_size": 19.4}, "RPBE against r²SCAN+rVV10": {"on_each_member's_sign": {"agree": 2, "disagree": 0}, "on_each_pair's_order": {"agree": 1, "disagree": 0}, "mean_difference": 0.995, "mean_absolute_difference_as_percent_of_the_mean_size": 218.7, "mean_absolute_difference_in_changes_between_members_as_percent_of_their_mean_size": 19.4}, "ωB97M-V on a cluster against r²SCAN+rVV10": {"on_each_member's_sign": {"agree": 2, "disagree": 0}, "on_each_pair's_order": {"agree": 1, "disagree": 0}, "mean_difference": 0.27, "mean_absolute_difference_as_percent_of_the_mean_size": 59.3, "mean_absolute_difference_in_changes_between_members_as_percent_of_their_mean_size": 20.9}}}, {"quantity": "the adsorption energy, in eV", "methods_and_checks": ["Plane-wave PAW DFT on slabs in VASP 6.6.1, with no zero-point terms. A learned potential proposed the structures, r²SCAN+rVV10 converged them, and any other method is a single point on those. Where 17 saddles from the same search were set against experiments, mostly for small molecules on silicon and metals, r²SCAN+rVV10's energy from the gas was off by 0.38 eV on average (70% of their mean size), and too low in 16. Against seven measured activation energies of eliminations from silanes, halodisilanes and germanes in the gas, r²SCAN+rVV10 with zero-point terms was off by 0.18 eV on average (8%), and missed our mark on the changes between like reactions (0.28 eV off, or about 100% of their mean size). On those molecules ωB97M-V (7%) and CCSD(T) (5%) met our marks. The highest step of one atom's removal didn't predict the measured activation energies of eight whole etches of Si and SiO₂, and missed our mark. Three of those, all by halogens or their atoms, had a stage for which no path to a stable product was found, and the other five were off by 0.8 eV on average (about 80%). These checks, and any counts of repeated searches, are from calculations in our DFT code, another code. The quickest 26 of 28 steps that were searched afresh in both codes had the same sort of outcome, though in one a search found only a part of the path. Their r²SCAN+rVV10 barriers and other energies differed by a mean 0.018 eV (under 2%), and by at most 0.05 eV but for two reaction energies (0.13 and 0.28 eV), whose searches probably found different products. The other 2 weren't compared. RPBE has no dispersion term, so can put a state that dispersion binds, as it does a large adsorbed molecule, far too high. The methods' agreement is therefore also counted without it. A value “on a cluster” is a hybrid's on the slab, corrected to the named method on a cluster that is cut from it, and so isn't independent of that hybrid's."], "members": [{"member": "α-cristobalite SiO₂(101) with 4.9 single silanols per nm²; site 1; (*O)₃Si(CF₃); bond to *O (a back bond)", "note": "Its own record lists a doubt.", "r²SCAN+rVV10": -1.4, "CCSD(T) on a cluster": -1.19, "HSE06-D3(BJ)": -1.32, "rev-vdW-DF2": -1.31, "RPBE": -0.79, "ωB97M-V on a cluster": -1.25}, {"member": "β-Si₃N₄(0001) with 6.0 NH₂ and 6.0 NH per nm²; site 1; (*N)₂(*NH)Si(CF₃); bond to *NH (a back bond)", "note": "Its own record lists a doubt. In its adsorbed complex a proton is shared or has passed to a base. Its path passes a lower adduct in which the bond stays as a dative one (intermediate 4, 0.96 eV below the product in r²SCAN+rVV10 with the relay still bound, and perhaps far less without it), and like steps that are written as additions stop at that adduct.", "r²SCAN+rVV10": -1.48, "HSE06-D3(BJ)": -1.34, "rev-vdW-DF2": -1.4, "RPBE": -0.73, "ωB97M-V on a cluster": -1.25}], "agreement": {"margin": 0.03, "all methods but CCSD(T) on a cluster and RPBE and ωB97M-V on a cluster": {"on_each_member's_sign": {"agree": 2, "disagree": 0}, "on_each_pair's_order": {"agree": 0, "disagree": 0, "too_close_to_tell": 1}}, "all methods": {"on_each_member's_sign": {"agree": 2, "disagree": 0}, "on_each_pair's_order": {"agree": 0, "disagree": 1}}, "HSE06-D3(BJ) against r²SCAN+rVV10": {"on_each_member's_sign": {"agree": 2, "disagree": 0}, "on_each_pair's_order": {"agree": 0, "disagree": 0, "too_close_to_tell": 1}, "mean_difference": 0.11, "mean_absolute_difference_as_percent_of_the_mean_size": 7.6, "mean_absolute_difference_in_changes_between_members_as_percent_of_their_mean_size": 75.0}, "rev-vdW-DF2 against r²SCAN+rVV10": {"on_each_member's_sign": {"agree": 2, "disagree": 0}, "on_each_pair's_order": {"agree": 1, "disagree": 0}, "mean_difference": 0.085, "mean_absolute_difference_as_percent_of_the_mean_size": 5.9, "mean_absolute_difference_in_changes_between_members_as_percent_of_their_mean_size": 12.5}, "RPBE against r²SCAN+rVV10": {"on_each_member's_sign": {"agree": 2, "disagree": 0}, "on_each_pair's_order": {"agree": 0, "disagree": 1}, "mean_difference": 0.68, "mean_absolute_difference_as_percent_of_the_mean_size": 47.2, "mean_absolute_difference_in_changes_between_members_as_percent_of_their_mean_size": 175.0}, "ωB97M-V on a cluster against r²SCAN+rVV10": {"on_each_member's_sign": {"agree": 2, "disagree": 0}, "on_each_pair's_order": {"agree": 0, "disagree": 0, "too_close_to_tell": 1}, "mean_difference": 0.19, "mean_absolute_difference_as_percent_of_the_mean_size": 13.2, "mean_absolute_difference_in_changes_between_members_as_percent_of_their_mean_size": 100.0}}}, {"quantity": "the reaction energy, in eV", "methods_and_checks": ["Plane-wave PAW DFT on slabs in VASP 6.6.1, with no zero-point terms. A learned potential proposed the structures, r²SCAN+rVV10 converged them, and any other method is a single point on those. Where 17 saddles from the same search were set against experiments, mostly for small molecules on silicon and metals, r²SCAN+rVV10's energy from the gas was off by 0.38 eV on average (70% of their mean size), and too low in 16. Against seven measured activation energies of eliminations from silanes, halodisilanes and germanes in the gas, r²SCAN+rVV10 with zero-point terms was off by 0.18 eV on average (8%), and missed our mark on the changes between like reactions (0.28 eV off, or about 100% of their mean size). On those molecules ωB97M-V (7%) and CCSD(T) (5%) met our marks. The highest step of one atom's removal didn't predict the measured activation energies of eight whole etches of Si and SiO₂, and missed our mark. Three of those, all by halogens or their atoms, had a stage for which no path to a stable product was found, and the other five were off by 0.8 eV on average (about 80%). These checks, and any counts of repeated searches, are from calculations in our DFT code, another code. The quickest 26 of 28 steps that were searched afresh in both codes had the same sort of outcome, though in one a search found only a part of the path. Their r²SCAN+rVV10 barriers and other energies differed by a mean 0.018 eV (under 2%), and by at most 0.05 eV but for two reaction energies (0.13 and 0.28 eV), whose searches probably found different products. The other 2 weren't compared. RPBE has no dispersion term, so can put a state that dispersion binds, as it does a large adsorbed molecule, far too high. The methods' agreement is therefore also counted without it. A value “on a cluster” is a hybrid's on the slab, corrected to the named method on a cluster that is cut from it, and so isn't independent of that hybrid's."], "members": [{"member": "α-cristobalite SiO₂(101) with 4.9 single silanols per nm²; site 1; (*O)₃Si(CF₃); bond to *O (a back bond)", "note": "Its own record lists a doubt. It's to the lowest product found, which is at another bond or site than the path. The path's own is +0.79 eV in r²SCAN+rVV10.", "r²SCAN+rVV10": -0.48, "HSE06-D3(BJ)": -0.32, "rev-vdW-DF2": -0.39, "RPBE": -0.11}, {"member": "β-Si₃N₄(0001) with 6.0 NH₂ and 6.0 NH per nm²; site 1; (*N)₂(*NH)Si(CF₃); bond to *NH (a back bond)", "note": "Its own record lists a doubt. In its adsorbed complex a proton is shared or has passed to a base. Its path passes a lower adduct in which the bond stays as a dative one (intermediate 4, 0.96 eV below the product in r²SCAN+rVV10 with the relay still bound, and perhaps far less without it), and like steps that are written as additions stop at that adduct.", "r²SCAN+rVV10": 1.2, "HSE06-D3(BJ)": 1.34, "rev-vdW-DF2": 1.24, "RPBE": 1.68, "ωB97M-V on a cluster": 1.31}], "agreement": {"margin": 0.03, "all methods but RPBE and ωB97M-V on a cluster": {"on_each_member's_sign": {"agree": 2, "disagree": 0}, "on_each_pair's_order": {"agree": 1, "disagree": 0}}, "all methods": {"on_each_member's_sign": {"agree": 2, "disagree": 0}, "on_each_pair's_order": {"agree": 1, "disagree": 0}}, "HSE06-D3(BJ) against r²SCAN+rVV10": {"on_each_member's_sign": {"agree": 2, "disagree": 0}, "on_each_pair's_order": {"agree": 1, "disagree": 0}, "mean_difference": 0.15, "mean_absolute_difference_as_percent_of_the_mean_size": 17.9, "mean_absolute_difference_in_changes_between_members_as_percent_of_their_mean_size": 1.2}, "rev-vdW-DF2 against r²SCAN+rVV10": {"on_each_member's_sign": {"agree": 2, "disagree": 0}, "on_each_pair's_order": {"agree": 1, "disagree": 0}, "mean_difference": 0.065, "mean_absolute_difference_as_percent_of_the_mean_size": 7.7, "mean_absolute_difference_in_changes_between_members_as_percent_of_their_mean_size": 3.0}, "RPBE against r²SCAN+rVV10": {"on_each_member's_sign": {"agree": 2, "disagree": 0}, "on_each_pair's_order": {"agree": 1, "disagree": 0}, "mean_difference": 0.425, "mean_absolute_difference_as_percent_of_the_mean_size": 50.6, "mean_absolute_difference_in_changes_between_members_as_percent_of_their_mean_size": 6.5}}}]}